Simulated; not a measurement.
{"formula": "WRh2Ir", "space_group": "Ama2", "property": "Mössbauer parameters", "of": {"nucleus": "193Ir"}, "method": {"name": "r²SCAN", "program": "dft", "known_error": "These runs use's own PAW data, which differ from the ground state's."}, "notes": ["Spin–orbit coupling is left out, which can move the gradients at and beside W and Ir. In our tests it moved some heavy elements' by next to nothing, and Bi's in Bi₂Se₃ by over half."], "structure": {"cell": {"a": 4.363, "b": 9.477, "c": 5.484}, "sites": [["W", "4b", 0.25, 0.1661, 0], ["Rh", "4b", 0.25, 0.1664, 0.4985], ["Rh", "4b", 0.25, 0.4157, 0.7478], ["Ir", "4b", 0.25, 0.4165, 0.2469]], "relaxed_in": "r²SCAN", "starting_structure": "a calculated one from the Open Quantum Materials Database"}, "values": {"sites": {"Ir": {"isomer_shift_mm_per_s": 0.8, "quadrupole_splitting_mm_per_s": -1.11, "Vzz_1e21_V_per_m2": -7.09, "asymmetry": 0.26, "Vzz_axis": "along a"}}}, "ground_state": {"method": "r²SCAN", "program": "dft", "energy_above_hull_meV_per_atom": 0, "magnetic_order": "none"}, "notes_on_the_results": {"notes": ["The parameters are for atoms at rest. Velocities are for the γ ray of 73 keV. The splitting has the sign of eQVzz, for the ground level's tabulated quadrupole moment Q of +751 mb (Stone, IAEA, INDC(NDS)-0833, 2021).", "By Löwdin's projections in the DFT code, Ir's d orbitals hold 7.86 electrons, and dxy + dx²−y² − (dxz + dyz)/2 − dz² is +0.04, with z along the axis of Vzz. These counts move charge from anions to cations, so they compare only between sites with like neighbours, and to about 0.03 electron. A positive imbalance makes Vzz more positive, but uneven p orbitals, which aren't counted, often outweigh it.", "The isomer shift is against Ir metal, from the density at the nucleus by a straight line that is fitted to the measured shifts of 7 sites. So few sites make the known error itself unsure, and five of them are complex ions, which we calculated in salts of our own choice."]}, "run_times": {"this_property": ["r²SCAN single point with electric field gradients (8 atoms, 3,744 k-points): 2.3 min on 4 vCPUs (Intel Xeon).", "r²SCAN single point with electric field gradients on a coarser k-mesh as a check (8 atoms, 1,728 k-points): 2.3 min on 4 vCPUs (Intel Xeon).", "r²SCAN single point (8 atoms, 864 k-points): 31 s on 4 vCPUs (AMD EPYC).", "Together these used 21 vCPU-minutes."]}}